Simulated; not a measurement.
{"formula": "YNiIr2B", "space_group": "P4/mmm", "property": "electric field gradients and quadrupole couplings", "method": {"name": "r²SCAN", "program": "our DFT code", "known_error": "These runs use's own PAW data, which differ from the ground state's."}, "notes": ["The gradients are for atoms at rest. Vzz is the tensor's principal value of largest size. A coupling is the size of eQVzz/h, for the isotope's tabulated quadrupole moment Q (Stone, IAEA, INDC(NDS)-0833, 2021).", "Spin–orbit coupling is left out, which can move the gradients at and beside Ir. In our tests it moved some heavy elements' by next to nothing, and Bi's in Bi₂Se₃ by over half."], "caution": "Some of these results are doubtful; see the notes after them.", "structure": {"cell": {"a": 4.177, "c": 4.06}, "sites": [["Y", "1a", 0, 0, 0], ["Ni", "1c", 0.5, 0.5, 0], ["Ir", "2e", 0, 0.5, 0.5], ["B", "1d", 0.5, 0.5, 0.5]], "relaxed_in": "r²SCAN", "starting_structure": "a calculated one from the Alexandria database"}, "values": {"sites": {"Y": {"Vzz_1e21_V_per_m2": -4.53, "asymmetry": 0.0}, "Ni": {"Vzz_1e21_V_per_m2": 3.97, "asymmetry": 0.0, "isotope": "61Ni", "quadrupole_coupling_size_MHz": 15.6, "highest_NQR_line_MHz": 7.78}, "Ir": {"Vzz_1e21_V_per_m2": -18.9, "asymmetry": 0.7, "Vzz_axis": "at right angles to c (towards a neighbouring B)", "isotope": "191Ir", "quadrupole_coupling_size_MHz": 372, "highest_NQR_line_MHz": 201}, "B": {"Vzz_1e21_V_per_m2": 0.52, "asymmetry": 0.0, "isotope": "11B", "quadrupole_coupling_size_MHz": 0.513, "highest_NQR_line_MHz": 0.257}}}, "ground_state": {"method": "r²SCAN", "program": "our DFT code", "energy_above_hull_meV_per_atom": 51, "magnetic_order": "none"}, "notes_on_the_results": {"notes": ["By Löwdin's projections in our DFT code, Ir's d orbitals hold 8.03 electrons, and dxy + dx²−y² − (dxz + dyz)/2 − dz² is +0.43, with z along the axis of Vzz. These counts move charge from anions to cations, so they compare only between sites with like neighbours, and to about 0.03 electron. A positive imbalance makes Vzz more positive, but uneven p orbitals, which aren't counted, often outweigh it.", "The gradient at Ir is less sure than the known error says.", "The gradient at Ni is less sure than the known error says. In our repeats of gradients over 0.3 × 10²¹ V/m² that passed our other checks, our DFT code's and VASP's sizes differed by over a quarter at 17 of 48 sites of Ni, against 4% of the sites of most other elements.", "At Y, Ni and B, a coarser mesh of k-points may change the gradient by up to a quarter, or by 0.04 × 10²¹ V/m² where it is small."]}, "run_times": {"this_property": ["Our DFT code, r²SCAN single point with electric field gradients (5 atoms, 5,488 k-points): 74 s on 4 vCPUs (Intel Xeon).", "Our DFT code, r²SCAN single point with electric field gradients on a coarser k-mesh as a check (5 atoms, 2,592 k-points): 19 s on 4 vCPUs (Intel Xeon).", "Our DFT code, r²SCAN single point (5 atoms, 1,152 k-points): 13 s on 4 vCPUs (AMD EPYC).", "Together these used 7.1 vCPU-minutes."]}}